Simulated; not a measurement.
{"formula": "YbO(OH)", "space_group": "P2_1/m", "property": "refractive index and optical absorption", "method": {"name": "r²SCAN by independent particles, moved to HSE06's gap, without excitons, local fields, phonons or spin–orbit coupling", "program": "dft", "known_error": "We have no test on compounds of ytterbium, and in our tests on 54 other crystals with direct gaps over 1.2 eV, it missed the refractive index measured below the gap by 3% on average."}, "notes": ["Spin–orbit coupling, which is left out, splits a partly filled f shell, and may change the gap and this spectrum markedly.", "The onsets share the error of HSE06's gap. We have no test on such magnets, and in our tests on 44 magnetic insulators of 3d metals HSE06 missed the measured gap by 0.7 eV on average.", "The remaining notes are on the crystal's structure and ground state.", "r²SCAN binds trivalent Yb too weakly, by about 0.6 eV for each Yb atom beyond its usual error, and divalent YbCl₂ by 0.4, in our tests against measurement. It also puts Yb's filled 4f levels too high, which narrows the gap of a compound of divalent Yb or closes it.", "Beside the open 4f shell of trivalent Ce, Eu or Yb, the gap in r²SCAN usually opens at the 4f levels, and was 4 to 8 times too narrow in our tests on five oxides.", "With spin–orbit coupling a gap in r²SCAN is usually too narrow, so it needn't be nearer the real one than the gap without.", "r²SCAN can choose the wrong magnetic order, or give one to a crystal that really has none."], "caution": "Some of these results are doubtful; see the notes after them.", "values": {"refractive_index_at_long_wavelengths": 1.8, "electronic_permittivity": 3.23, "refractive_index_at_589_nm": 1.82, "refractive_index_at_589_nm_by_polarisation": {"perpendicular to the ab plane": 1.78, "along b": 1.83, "along a": 1.85}, "birefringence_at_long_wavelengths": 0.066, "birefringence_at_589_nm": 0.073, "abbe_number": 51, "onset_of_direct_absorption_at_1_per_μm_eV": 4.64, "onset_above_band_gap_eV": 0.04, "onset_of_direct_absorption_at_10_per_μm_eV": 4.83, "direct_absorption_at_589_nm_per_μm": 0, "efficiency_of_an_ideal_solar_cell_0.5_μm_thick_by_direct_absorption_percent": 0.0}, "structure": {"cell": {"a": 4.26, "b": 3.563, "c": 5.839, "beta": 109.07}, "sites": [["Yb", "2e", 0.1696, 0.25, 0.3116], ["O", "2e", 0.7335, 0.25, 0.4453], ["O", "2e", 0.7512, 0.25, 0.9365], ["H", "2e", 0.5186, 0.25, 0.9188]], "relaxed_in": "r²SCAN", "starting_structure": "a calculated one from the Materials Project"}, "ground_state": {"method": "r²SCAN", "program": "dft", "energy_above_hull_meV_per_atom": 0, "magnetic_order": "antiferromagnetic", "kind_of_order_is_decided_in_this_method": false}, "notes_on_the_results": {"notes": ["The shift to HSE06's gap, of 3.92 eV, is probably set by d or f levels. It would then be false for the other transitions, and this spectrum far from the real one.", "Every transition is moved up by 3.92 eV, which makes the least direct gap 4.64 eV, as in HSE06. The band gap in HSE06 is 4.60 eV, and without phonons nothing is absorbed between the two.", "The transition across r²SCAN's least direct gap is weak: its Kane energy 2|p|²/m is 0.03 eV, as a mean over polarisations. That is summed over the 2 transitions within about 0.03 eV of the lowest. No transition at that point up to 3.0 eV higher has a mean Kane energy of 1 eV.", "Some polarisation reaches 1 per μm at 4.64 eV, and at 4.78 eV all of them do, a spread of 0.14 eV. The first polarisation lies at 32° from a and the last at 48° from c, 87° apart.", "Up to 12 eV, the mean ε₂, smoothed, has peaks of 1.3 at 5.1 eV, 1.1 at 5.8 eV and 0.67 at 6.7 eV.", "The shift exceeds the gap that it corrects, so the strength of the absorption near the edge is uncertain. Where that absorption is strong, the index is uncertain too, even at long wavelengths. In a magnet one shift for all transitions is crude, and those within an ion's own shell, which colour many such crystals, are missing. r²SCAN misplaces the f levels of Yb, so the transitions from or to them are unreliable.", "The remaining notes are on the crystal's structure and ground state.", "Learned potentials relaxed some other structures of this formula and put them higher, and DFT didn't calculate them, so one may still be lower.", "The magnetic order is undecided, since the lowest states are too close to rank with confidence."]}, "run_times": {"this_property": ["HSE06 single point with band energies (16 atoms, 50 k-points, bands at 7 k-points, spin-polarised): 5.6 min on 16 vCPUs (AMD EPYC).", "r²SCAN single point with independent-particle optics, 2 runs (16 atoms, 252 k-points, spin-polarised): 66 s (1 k-point for the optics, 40 empty bands) and 8.5 min (61 empty bands) on 16 vCPUs (AMD EPYC).", "Together these used 4.1 vCPU-hours."]}}